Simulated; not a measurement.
{"series": "a molecule that passivates one dangling bond and frees an H atom (at H119, a dangling bond on Si, backed by three Si (a centre of the Pb family)) in a stack of Si₄O₅N₂ on Si(001), by the molecule", "what_changes": "the molecule", "about": "These values are gathered from the members' own records, and the series may have further members that aren't given here. A pair of members is compared in the methods that have both. The methods disagree on it if two put it in opposite orders, each by more than any stated margin, and it's otherwise too close to tell if one is within that margin. Signs are counted likewise. A percentage is null where the mean size is within the margin. Agreement between methods doesn't show that they're right.", "quantities": [{"quantity": "the barrier from the start, in eV", "methods_and_checks": ["Plane-wave PAW DFT, with waves that fade out about a cutoff of 510 eV and end at 561, the one k-point (¼, ¼, ¼) and 0.01 eV of Gaussian smearing. A learned potential proposed each route, and r²SCAN and HSE06 each relaxed its ends and its elastic band, unless a member's note says otherwise. The other hybrids are single points on HSE06's path, and the other functionals on r²SCAN's. Each member has its own lowest route, so the partner atoms can differ, as well as what the series changes. A route has a start and an end. Each is this route's own local minimum, with the reactants or the products side by side, and their lowest form can lie well under it. A site alone was relaxed once from the clean stack's structure, with no search for lower forms. Against 10 measured activation energies of H₂'s reaction with dangling bonds and of the H's loss, with zero-point terms, HSE06 was 0.35 eV off on average (16% of their size). That missed our marks, but beat predicting no change between like cases. The others' mean misses were: HISS 0.36 eV (17%), r²SCAN 0.39 eV (18%). At the Si and Ge of a channel, its barriers counted from H₂ in the gas were on average 0.33 eV too low (21%), and its energies to free an H atom 0.48 eV too high (18%). Some of the measured barriers count from H₂ dissolved in the oxide, which could move that first error by 0.1 eV (6%) either way. Those are all in Si, SiGe, SiC or SiO₂, and no other material's, passivant's or step's energy was checked."], "members": [{"member": "HF", "note": "In HSE06 and r²SCAN the H that is given off ends bonded to Si100, and not as a free atom. In HSE06 the program warned that an end may lie above its minimum, which would make the barrier from it too low. In HSE06 the path passes a well of at least 0.21 eV, so it is more than one step, and only one of its tops was climbed. In HSE06 the path dips at least 0.21 eV under its start on that side of the top, so the barrier from that dip is higher."}, {"member": "H₂", "note": "In HSE06 and r²SCAN the H that is given off ends bonded to Si100, and not as a free atom. In r²SCAN another route's start, with the reactants placed otherwise, lies 0.23 eV under this one's, so the barrier from there is that much higher.", "HSE06": 0.23, "HISS": 0.36, "LC-ωPBE": 0.52, "r²SCAN": 0.15, "r²SCAN+rVV10": 0.15, "RPBE": 0.12}]}, {"quantity": "the reverse barrier, in eV", "methods_and_checks": ["Plane-wave PAW DFT, with waves that fade out about a cutoff of 510 eV and end at 561, the one k-point (¼, ¼, ¼) and 0.01 eV of Gaussian smearing. A learned potential proposed each route, and r²SCAN and HSE06 each relaxed its ends and its elastic band, unless a member's note says otherwise. The other hybrids are single points on HSE06's path, and the other functionals on r²SCAN's. Each member has its own lowest route, so the partner atoms can differ, as well as what the series changes. A route has a start and an end. Each is this route's own local minimum, with the reactants or the products side by side, and their lowest form can lie well under it. A site alone was relaxed once from the clean stack's structure, with no search for lower forms. Against 10 measured activation energies of H₂'s reaction with dangling bonds and of the H's loss, with zero-point terms, HSE06 was 0.35 eV off on average (16% of their size). That missed our marks, but beat predicting no change between like cases. The others' mean misses were: HISS 0.36 eV (17%), r²SCAN 0.39 eV (18%). At the Si and Ge of a channel, its barriers counted from H₂ in the gas were on average 0.33 eV too low (21%), and its energies to free an H atom 0.48 eV too high (18%). Some of the measured barriers count from H₂ dissolved in the oxide, which could move that first error by 0.1 eV (6%) either way. Those are all in Si, SiGe, SiC or SiO₂, and no other material's, passivant's or step's energy was checked."], "members": [{"member": "HF", "note": "In HSE06 and r²SCAN the H that is given off ends bonded to Si100, and not as a free atom. In HSE06 the program warned that an end may lie above its minimum, which would make the barrier from it too low. In HSE06 the path passes a well of at least 0.21 eV, so it is more than one step, and only one of its tops was climbed. In HSE06 the path dips at least 0.21 eV under its start on that side of the top, so the barrier from that dip is higher.", "HSE06": 1.3, "HISS": 1.46, "LC-ωPBE": 1.66, "r²SCAN": 1.31, "r²SCAN+rVV10": 1.28}, {"member": "H₂", "note": "In HSE06 and r²SCAN the H that is given off ends bonded to Si100, and not as a free atom. In r²SCAN another route's start, with the reactants placed otherwise, lies 0.23 eV under this one's, so the barrier from there is that much higher.", "HSE06": 0.35, "HISS": 0.42, "LC-ωPBE": 0.56, "r²SCAN": 0.3, "r²SCAN+rVV10": 0.3, "RPBE": 0.27}]}, {"quantity": "the reaction energy, in eV", "methods_and_checks": ["Plane-wave PAW DFT, with waves that fade out about a cutoff of 510 eV and end at 561, the one k-point (¼, ¼, ¼) and 0.01 eV of Gaussian smearing. A learned potential proposed each route, and r²SCAN and HSE06 each relaxed its ends and its elastic band, unless a member's note says otherwise. The other hybrids are single points on HSE06's path, and the other functionals on r²SCAN's. Each member has its own lowest route, so the partner atoms can differ, as well as what the series changes. A route has a start and an end. Each is this route's own local minimum, with the reactants or the products side by side, and their lowest form can lie well under it. A site alone was relaxed once from the clean stack's structure, with no search for lower forms. Against 10 measured activation energies of H₂'s reaction with dangling bonds and of the H's loss, with zero-point terms, HSE06 was 0.35 eV off on average (16% of their size). That missed our marks, but beat predicting no change between like cases. The others' mean misses were: HISS 0.36 eV (17%), r²SCAN 0.39 eV (18%). At the Si and Ge of a channel, its barriers counted from H₂ in the gas were on average 0.33 eV too low (21%), and its energies to free an H atom 0.48 eV too high (18%). Some of the measured barriers count from H₂ dissolved in the oxide, which could move that first error by 0.1 eV (6%) either way. Those are all in Si, SiGe, SiC or SiO₂, and no other material's, passivant's or step's energy was checked."], "members": [{"member": "HF", "note": "In HSE06 and r²SCAN the H that is given off ends bonded to Si100, and not as a free atom. In HSE06 the program warned that an end may lie above its minimum, which would make the barrier from it too low. In HSE06 the path passes a well of at least 0.21 eV, so it is more than one step, and only one of its tops was climbed. In HSE06 the path dips at least 0.21 eV under its start on that side of the top, so the barrier from that dip is higher.", "HSE06": -0.58, "HISS": -0.58, "LC-ωPBE": -0.51, "r²SCAN": -0.65, "r²SCAN+rVV10": -0.62}, {"member": "H₂", "note": "In HSE06 and r²SCAN the H that is given off ends bonded to Si100, and not as a free atom. In r²SCAN another route's start, with the reactants placed otherwise, lies 0.23 eV under this one's, so the barrier from there is that much higher.", "HSE06": -0.12, "HISS": -0.07, "LC-ωPBE": -0.04, "r²SCAN": -0.16, "r²SCAN+rVV10": -0.14, "RPBE": -0.15}]}, {"quantity": "the top's height over the separated reactants, with the site neutral, any molecule in the gas and any carrier at the band edge of Si, in eV", "methods_and_checks": ["Plane-wave PAW DFT, with waves that fade out about a cutoff of 510 eV and end at 561, the one k-point (¼, ¼, ¼) and 0.01 eV of Gaussian smearing. A learned potential proposed each route, and r²SCAN and HSE06 each relaxed its ends and its elastic band, unless a member's note says otherwise. The other hybrids are single points on HSE06's path, and the other functionals on r²SCAN's. Each member has its own lowest route, so the partner atoms can differ, as well as what the series changes. A route has a start and an end. Each is this route's own local minimum, with the reactants or the products side by side, and their lowest form can lie well under it. A site alone was relaxed once from the clean stack's structure, with no search for lower forms. Against 10 measured activation energies of H₂'s reaction with dangling bonds and of the H's loss, with zero-point terms, HSE06 was 0.35 eV off on average (16% of their size). That missed our marks, but beat predicting no change between like cases. The others' mean misses were: HISS 0.36 eV (17%), r²SCAN 0.39 eV (18%). At the Si and Ge of a channel, its barriers counted from H₂ in the gas were on average 0.33 eV too low (21%), and its energies to free an H atom 0.48 eV too high (18%). Some of the measured barriers count from H₂ dissolved in the oxide, which could move that first error by 0.1 eV (6%) either way. Those are all in Si, SiGe, SiC or SiO₂, and no other material's, passivant's or step's energy was checked."], "members": [{"member": "HF", "note": "In HSE06 and r²SCAN the H that is given off ends bonded to Si100, and not as a free atom. In HSE06 the program warned that an end may lie above its minimum, which would make the barrier from it too low. In HSE06 the path passes a well of at least 0.21 eV, so it is more than one step, and only one of its tops was climbed. In HSE06 the path dips at least 0.21 eV under its start on that side of the top, so the barrier from that dip is higher."}, {"member": "H₂", "note": "In HSE06 and r²SCAN the H that is given off ends bonded to Si100, and not as a free atom. In r²SCAN another route's start, with the reactants placed otherwise, lies 0.23 eV under this one's, so the barrier from there is that much higher.", "HSE06": 0.97, "HISS": 1.1, "LC-ωPBE": 1.29, "r²SCAN": 0.86, "r²SCAN+rVV10": 0.77, "RPBE": 1.09}]}, {"quantity": "the reaction energy between the separated reactants and products, in eV", "methods_and_checks": ["Plane-wave PAW DFT, with waves that fade out about a cutoff of 510 eV and end at 561, the one k-point (¼, ¼, ¼) and 0.01 eV of Gaussian smearing. A learned potential proposed each route, and r²SCAN and HSE06 each relaxed its ends and its elastic band, unless a member's note says otherwise. The other hybrids are single points on HSE06's path, and the other functionals on r²SCAN's. Each member has its own lowest route, so the partner atoms can differ, as well as what the series changes. A route has a start and an end. Each is this route's own local minimum, with the reactants or the products side by side, and their lowest form can lie well under it. A site alone was relaxed once from the clean stack's structure, with no search for lower forms. Against 10 measured activation energies of H₂'s reaction with dangling bonds and of the H's loss, with zero-point terms, HSE06 was 0.35 eV off on average (16% of their size). That missed our marks, but beat predicting no change between like cases. The others' mean misses were: HISS 0.36 eV (17%), r²SCAN 0.39 eV (18%). At the Si and Ge of a channel, its barriers counted from H₂ in the gas were on average 0.33 eV too low (21%), and its energies to free an H atom 0.48 eV too high (18%). Some of the measured barriers count from H₂ dissolved in the oxide, which could move that first error by 0.1 eV (6%) either way. Those are all in Si, SiGe, SiC or SiO₂, and no other material's, passivant's or step's energy was checked."], "members": [{"member": "HF", "note": "In HSE06 and r²SCAN the H that is given off ends bonded to Si100, and not as a free atom. In HSE06 the program warned that an end may lie above its minimum, which would make the barrier from it too low. In HSE06 the path passes a well of at least 0.21 eV, so it is more than one step, and only one of its tops was climbed. In HSE06 the path dips at least 0.21 eV under its start on that side of the top, so the barrier from that dip is higher.", "HSE06": 0.83, "HISS": 0.74, "r²SCAN+rVV10": 0.64, "RPBE": 1.11}, {"member": "H₂", "note": "In HSE06 and r²SCAN the H that is given off ends bonded to Si100, and not as a free atom. In r²SCAN another route's start, with the reactants placed otherwise, lies 0.23 eV under this one's, so the barrier from there is that much higher.", "HSE06": 1.34, "HISS": 1.3, "LC-ωPBE": 1.23, "r²SCAN": 1.47, "r²SCAN+rVV10": 1.44, "RPBE": 1.55}]}]}